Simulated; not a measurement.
{"formula": "AgMg2GaS4", "space_group": "I-42m", "property": "Seebeck coefficient against doping and temperature", "of": {"carriers": "electrons"}, "method": {"name": "Boltzmann equation at a constant relaxation time, on r²SCAN's bands with spin–orbit coupling", "program": "The DFT code and BoltzTraP2 26.3.1"}, "notes": ["BoltzTraP2 interpolated the bands from 139 k-points that symmetry leaves distinct, and misses further points near the edges by about 1 meV.", "Each mass is that of one parabolic band with as many electrons and the same conductivity or Seebeck coefficient.", "The values without an axis are for grains of all orientations side by side.", "While one sign of carrier conducts, the coefficient depends on how the relaxation time changes with energy, and not on its length. The second set of values has scattering in proportion to the density of states, which in doped crystals missed measurements by more, nearly always falling short, and sometimes had the wrong sign.", "The highest power factor is sought among the dopings of 10¹⁷ to 10²¹ per cm³ that give the coefficient the carriers' own sign, and leave the Fermi level within 0.5 eV of the gap.", "Doping only moves the Fermi level in the static crystal's bands, which is crude at 10²¹ per cm³. Phonon drag and polarons are left out, and whether the crystal can be so doped or so heated isn't calculated.", "The remaining notes are on the crystal's structure and ground state.", "r²SCAN puts Cu's and Ag's filled d levels too high, so such a compound's gap is typically 0.6 to 1.1 eV too narrow, and can close."], "caution": "Some of these results are doubtful; see the notes after them.", "structure": {"cell": {"a": 5.737, "c": 10.749}, "sites": [["Ag", "2a", 0, 0, 0], ["Mg", "4d", 0, 0.5, 0.25], ["Ga", "2b", 0, 0, 0.5], ["S", "8i", 0.2285, 0.2285, 0.3763]], "relaxed_in": "r²SCAN", "starting_structure": "a calculated one from the Alexandria database"}, "values": {"net_doping_per_cm3": [1e+18, 1e+19, 1e+20, 1e+21], "seebeck_coefficient_microvolt_per_K": {"300 K": [-314, -137, -37, null], "600 K": [-405, -215, -72, null], "900 K": [-460, -266, -105, null]}, "seebeck_coefficient_with_scattering_by_density_of_states_microvolt_per_K": {"300 K": [-264, -98, -17, null], "600 K": [-352, -166, -36, null], "900 K": [-404, -212, -56, null]}, "seebeck_coefficient_by_axis_microvolt_per_K": {"a": {"300 K": [-314, -136, -36, null], "600 K": [-405, -215, -72, null], "900 K": [-460, -266, -104, null]}, "c": {"300 K": [-314, -137, -37, null], "600 K": [-406, -215, -73, null], "900 K": [-461, -267, -105, null]}}, "conductivity_over_relaxation_time_1e18_per_ohm_m_s": {"300 K": [0.11, 1.1, 9.1, null], "600 K": [0.1, 1.0, 8.9, null], "900 K": [0.098, 0.97, 8.6, null]}, "conductivity_over_relaxation_time_by_axis_1e18_per_ohm_m_s": {"a": {"300 K": [0.11, 1.1, 9.2, null], "600 K": [0.11, 1.0, 9.0, null], "900 K": [0.1, 0.99, 8.7, null]}, "c": {"300 K": [0.11, 1.0, 8.8, null], "600 K": [0.1, 0.98, 8.6, null], "900 K": [0.095, 0.94, 8.3, null]}}, "fermi_level_above_the_conduction_band_bottom_eV": {"300 K": [-0.03, 0.06, 0.28, null], "600 K": [-0.11, 0.02, 0.27, null], "900 K": [-0.22, -0.03, 0.26, null]}, "conductivity_mass_in_electron_masses": {"300 K": [0.26, 0.26, 0.31, null], "600 K": [0.27, 0.28, 0.32, null], "900 K": [0.29, 0.29, 0.33, null]}, "seebeck_mass_in_electron_masses": {"300 K": [0.25, 0.25, 0.26, null], "600 K": [0.25, 0.25, 0.27, null], "900 K": [0.26, 0.26, 0.27, null]}, "highest_power_factor_over_relaxation_time_1e10_W_per_m_K2_s": {"300 K": 2.0, "600 K": 5.5, "900 K": 9.7}, "doping_at_that_power_factor_per_cm3": {"300 K": 1e+19, "600 K": 3e+19, "900 K": 6e+19}, "seebeck_coefficient_at_that_power_factor_microvolt_per_K": {"300 K": -132, "600 K": -138, "900 K": -138}, "gap_of_these_bands_eV": 2.6}, "ground_state": {"method": "r²SCAN", "program": "dft", "energy_above_hull_meV_per_atom": 12, "magnetic_order": "none"}, "notes_on_the_results": {"notes": ["The bands have a gap of 2.60 eV, against a gap of 2.62 eV without spin–orbit coupling.", "Within 0.3 eV of their bottom, the conduction bands have minima at Γ (one valley).", "A null Seebeck coefficient at one doping is where the Fermi level would lie over 0.5 eV beyond the gap, which wasn't calculated."], "on_the_method": {"known_error": "In our only tests with gaps over 1 eV in r²SCAN, on three oxides and TiCoSb, whose gaps reach 2.2 eV, it fell short of all 14 measured coefficients, typically by a third."}}, "run_times": {"this_property": ["r²SCAN+SOC single point with band energies, 3 runs (8 atoms, 75 k-points): from 7 s (bands at 19 k-points) to 31 s (bands at 130 k-points) on 16 vCPUs (AMD EPYC), summing to 47 s.", "BoltzTraP2, band interpolation and Boltzmann transport (8 atoms, 12 bands, 139 irreducible k-points): 5 s on 4 vCPUs (AMD EPYC).", "BoltzTraP2, band interpolation and search for valleys (8 atoms, 12 bands, 139 irreducible k-points): 3 s on 4 vCPUs (AMD EPYC).", "Together these used 13 vCPU-minutes."]}}